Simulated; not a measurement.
{"material": "amorphous SiO₂/largely crystalline HfO₂ with an oxide layer of 75% C and 25% Ag", "family": "dipole layers between amorphous silica and largely crystalline hafnia", "design": {"dopant": "C", "codopant": "Ag", "share": 25}, "added_cations_1e14_per_cm2": {"Ag": 1.81, "C": 5.44}, "method": "Learned potentials made this structure. NEP89 quenched the two films, and PET-MAD relaxed them, and then, with every mass set to 25 u, melted the middle of the stack at 5000 K, held it at 3200 K for 4.5 ps, cooled it to 1400 K in 9 ps and then to 100 K, and relaxed it. r²SCAN at 500 eV (PAW, Γ point, dipole correction) then relaxed it for up to 12 steps, towards 0.12 eV/Å. Atoms tagged 0 stayed where the potentials put them, and those tagged 2 moved as one body. The undoped stacks' and crystalline oxides' values were calculated beforehand in the DFT code, with the same PAW files. A threshold shift is the vacuum step of a blank, which is the same stack with a layer of HfO₂, less this stack's. In trials with C alone, no chain of bonds joined the silica to the hafnia in 12 of 16 cells. The shift of such a cell is that of two separate faces with the oxide between them, and not of a bonded gate stack. About half of the carbon was free CO₂.", "check_against_measurements": "This method missed its check: for six elements, differences between mean shifts were 0.32 V off, where 0.25 was allowed and predicting no change gives 0.44. That supports a large change's direction, and not its size. The other quantities are unchecked. No measured shift was compared for Ag. No measured shift was compared for C.", "limits": "There is no silicon channel, gate metal or fixed charge, and the layer was put at the interface by hand. The potentials have no explicit long-range electrostatics. PET-MAD's energies favour large dipoles more than r²SCAN's do, so it probably exaggerates differences between layers. The slab's free faces can set its gap. The melt's height is fixed by an assumed volume for each oxide, which the added thickness mostly repeats.", "note": "This is one small glass. Its step scatters from glass to glass by 0.6 to 1.2 V, depending on the layer, so only the mean of many is a prediction. A state's shares are as the DFT code divides it among the atoms, and another division would give other shares.", "zero_of_the_shifts": "The blank only adds HfO₂ to HfO₂, which should shift nothing, yet its vacuum step lies 0.26 ± 0.05 V from that of the stack with no layer, for an unknown cause. So the zero of these shifts is unsure by about that much, and those from the blank were mostly more negative than the measured ones.", "threshold_shift_of_all_cells_V": {"mean": -0.97, "standard_error": 0.121, "cells": 117, "mean_from_the_stack_with_no_layer": -0.696}, "r2SCAN": {"vacuum_step_hafnia_less_silica_eV": -0.797, "slab_gap_eV": 3.472, "highest_filled_state_shares": {"Si": 0.01, "O": 0.38, "Hf": 0.01, "C": 0.01, "Ag": 0.59}, "lowest_empty_state_shares": {"Si": 0.0, "O": 0.39, "Hf": 0.61, "C": 0.0, "Ag": 0.0}, "threshold_shift_V": -0.443, "largest_force_left_eV_per_angstrom": 1.516, "dopants": {"Ag": {"effective_coordination_number": 3.95, "oxygen_bond_angstrom": 2.388, "share_of_its_oxygens_on_Si": 0.56, "share_of_its_oxygens_on_Hf": 0.22}, "C": {"effective_coordination_number": 2.26, "oxygen_bond_angstrom": 1.197, "share_of_its_oxygens_on_Si": 0.0, "share_of_its_oxygens_on_Hf": 0.29}}, "Si_O_Si_bridges": 46, "oxygens_on_one_Si": 4, "O_O_bonds": 0}, "structure_from_the_learned_potentials": {"cell_angstrom": [10.5, 10.5, 30.0], "elements": "Si Si O O O O Si Si O Si Si Si O O Si O O O O O Si Si Si O Si Si O O Si Si O Si O O O O O Si Si O O O O O O O O O O O Si O Si O O O Si O O O Si O O O O O O O O Si Si O O O O O Hf Hf Hf O O O Hf O O O O O Hf O Hf O Hf O O O O Hf O O Hf O Hf Hf Hf O O Hf Hf O Hf O O O O O Hf O O O O O Hf Hf Hf O Hf O Hf O O O O O O Hf O O O O O Hf O Hf O O O C O O O Ag O C C O O C O C C O Ag O O", "tags": "111011101000100000101010100111110001000011100110010010100101111001100101112111111212122221212121122212221112112222121112212121122211112222221121111111111111111111111", "positions_angstrom": [[2.39, 0.071, 12.607], [8.19, 1.042, 9.301], [2.118, 5.741, 9.637], [2.651, 1.291, 7.287], [3.111, 9.81, 13.855], [4.751, 6.53, 14.81], [4.441, 9.597, 14.821], [8.625, 1.405, 6.177], [7.16, 6.362, 13.666], [2.862, 2.906, 7.217], [1.826, 6.92, 8.57], [10.411, 3.842, 6.128], [5.589, 8.77, 13.967], [6.499, 3.457, 7.451], [7.624, 4.631, 7.495], [4.256, 3.054, 6.296], [7.015, 5.874, 6.671], [8.949, 10.359, 5.755], [4.793, 0.534, 15.494], [7.37, 8.236, 5.629], [10.404, 1.034, 11.463], [3.783, 0.12, 7.324], [3.392, 4.734, 9.826], [3.461, 9.398, 6.293], [5.68, 7.137, 13.65], [7.291, 8.768, 8.835], [8.755, 1.414, 7.821], [8.877, 4.415, 13.432], [9.843, 3.589, 12.433], [7.957, 3.972, 10.347], [9.556, 1.974, 12.498], [5.414, 6.992, 10.53], [2.096, 7.242, 5.424], [6.136, 8.044, 7.945], [7.091, 1.838, 5.691], [3.134, 3.867, 11.192], [9.135, 4.276, 7.04], [0.604, 6.722, 5.911], [6.324, 7.329, 6.482], [3.176, 3.6, 8.676], [2.797, 1.691, 12.678], [0.749, 10.476, 12.408], [7.595, 2.404, 9.973], [7.843, 4.937, 9.059], [9.776, 2.42, 5.546], [6.879, 7.773, 10.166], [1.71, 8.332, 9.409], [1.421, 3.504, 6.711], [3.222, 7.095, 7.747], [9.487, 4.033, 10.904], [3.409, 7.758, 6.269], [8.639, 8.682, 7.876], [7.25, 4.732, 13.18], [4.869, 7.239, 5.76], [4.217, 7.981, 10.207], [10.0, 7.893, 5.646], [8.78, 8.806, 6.228], [2.936, 9.973, 11.226], [7.026, 10.352, 9.083], [7.042, 4.554, 11.551], [2.029, 2.872, 11.806], [5.278, 6.816, 12.13], [1.082, 1.988, 10.79], [5.224, 0.85, 7.1], [3.758, 9.966, 8.786], [0.953, 3.77, 12.675], [4.829, 5.544, 9.884], [0.204, 5.249, 5.291], [0.657, 6.54, 7.529], [3.105, 9.062, 9.921], [5.748, 2.313, 6.579], [9.398, 0.487, 10.296], [6.18, 2.627, 21.036], [0.057, 0.977, 19.059], [7.849, 2.489, 24.704], [10.253, 7.179, 12.069], [4.796, 6.847, 16.778], [10.13, 4.081, 20.576], [10.297, 7.979, 20.634], [1.385, 6.654, 14.872], [4.259, 8.821, 16.307], [2.599, 5.994, 24.697], [7.095, 6.0, 18.971], [10.29, 2.492, 24.646], [7.502, 0.724, 19.94], [7.851, 5.988, 24.699], [2.592, 9.493, 24.701], [10.244, 7.745, 22.69], [8.995, 7.741, 24.276], [0.658, 5.966, 20.943], [6.408, 9.489, 23.176], [0.902, 9.511, 21.042], [8.996, 0.738, 24.279], [6.062, 9.367, 21.155], [7.521, 4.236, 22.887], [6.008, 4.256, 19.072], [6.672, 6.04, 17.026], [3.742, 0.74, 24.277], [4.994, 0.739, 22.692], [7.524, 0.737, 22.89], [5.446, 0.662, 20.454], [4.995, 7.738, 22.69], [3.742, 7.742, 24.274], [3.745, 4.241, 24.278], [2.121, 2.363, 19.379], [2.704, 1.216, 17.871], [3.273, 4.032, 19.122], [1.159, 5.994, 23.17], [4.87, 7.849, 20.499], [0.851, 4.063, 18.969], [6.409, 5.988, 23.175], [7.522, 7.74, 22.888], [4.994, 4.24, 22.693], [10.246, 0.74, 22.691], [3.763, 2.118, 20.561], [10.291, 5.993, 24.644], [2.147, 5.723, 19.133], [10.434, 3.155, 15.67], [4.266, 9.73, 19.404], [2.272, 7.745, 22.882], [2.274, 0.744, 22.885], [10.052, 6.473, 16.987], [6.408, 2.486, 23.177], [4.698, 4.041, 20.562], [1.156, 9.494, 23.171], [8.979, 7.196, 18.855], [9.429, 0.55, 20.743], [10.286, 9.494, 24.646], [1.159, 2.493, 23.173], [2.597, 2.493, 24.702], [0.98, 2.528, 21.08], [5.597, 1.418, 18.486], [2.411, 4.588, 15.07], [6.221, 6.202, 20.917], [5.033, 9.489, 24.644], [8.996, 4.238, 24.274], [5.039, 2.489, 24.65], [5.041, 5.993, 24.65], [7.844, 9.49, 24.709], [2.273, 4.242, 22.887], [8.858, 2.538, 20.819], [7.464, 2.666, 19.237], [10.245, 4.239, 22.688], [4.314, 0.232, 17.57], [3.097, 6.314, 17.54], [8.525, 4.594, 19.425], [6.269, 3.874, 14.028], [0.732, 2.351, 15.426], [3.529, 6.235, 20.492], [6.884, 3.169, 16.703], [8.805, 9.172, 20.741], [4.805, 2.327, 13.99], [0.658, 7.351, 18.708], [9.816, 1.108, 17.892], [1.903, 5.624, 14.971], [5.578, 7.463, 18.701], [2.067, 7.168, 12.213], [5.853, 3.668, 16.507], [10.012, 0.387, 16.952], [10.034, 6.976, 18.095], [0.909, 7.175, 12.141], [8.935, 2.067, 17.963], [8.456, 6.118, 15.535], [1.55, 1.575, 15.162], [4.777, 4.102, 16.431]]}, "structure_after_r2SCAN": {"cell_angstrom": [10.5, 10.5, 30.0], "elements": "Si Si O O O O Si Si O Si Si Si O O Si O O O O O Si Si Si O Si Si O O Si Si O Si O O O O O Si Si O O O O O O O O O O O Si O Si O O O Si O O O Si O O O O O O O O Si Si O O O O O Hf Hf Hf O O O Hf O O O O O Hf O Hf O Hf O O O O Hf O O Hf O Hf Hf Hf O O Hf Hf O Hf O O O O O Hf O O O O O Hf Hf Hf O Hf O Hf O O O O O O Hf O O O O O Hf O Hf O O O C O O O Ag O C C O O C O C C O Ag O O", "tags": "111011101000100000101010100111110001000011100110010010100101111001100101112111111212122221212121122212221112112222121112212121122211112222221121111111111111111111111", "positions_angstrom": [[2.356, 0.018, 12.584], [8.179, 1.042, 9.294], [2.132, 5.746, 9.648], [2.651, 1.291, 7.287], [3.045, 9.714, 13.806], [4.614, 6.37, 14.714], [4.345, 9.462, 14.794], [8.625, 1.405, 6.177], [7.087, 6.25, 13.713], [2.862, 2.906, 7.217], [1.826, 6.92, 8.57], [10.411, 3.842, 6.128], [5.515, 8.635, 13.987], [6.499, 3.457, 7.451], [7.624, 4.631, 7.495], [4.256, 3.054, 6.296], [7.015, 5.874, 6.671], [8.949, 10.359, 5.755], [4.686, 0.383, 15.484], [7.37, 8.236, 5.629], [10.416, 1.014, 11.418], [3.783, 0.12, 7.324], [3.404, 4.732, 9.825], [3.461, 9.398, 6.293], [5.628, 7.011, 13.645], [7.291, 8.768, 8.835], [8.755, 1.414, 7.821], [8.938, 4.422, 13.378], [9.875, 3.578, 12.376], [7.957, 3.956, 10.336], [9.605, 1.962, 12.475], [5.421, 6.978, 10.516], [2.096, 7.242, 5.424], [6.136, 8.044, 7.945], [7.091, 1.838, 5.691], [3.172, 3.826, 11.176], [9.135, 4.276, 7.04], [0.604, 6.722, 5.911], [6.324, 7.329, 6.482], [3.176, 3.6, 8.676], [2.767, 1.648, 12.687], [0.73, 10.409, 12.312], [7.571, 2.397, 9.958], [7.843, 4.937, 9.059], [9.776, 2.42, 5.546], [6.884, 7.768, 10.158], [1.711, 8.331, 9.408], [1.421, 3.504, 6.711], [3.222, 7.095, 7.747], [9.5, 3.986, 10.846], [3.409, 7.758, 6.269], [8.639, 8.682, 7.876], [7.291, 4.686, 13.177], [4.869, 7.239, 5.76], [4.218, 7.967, 10.204], [10.0, 7.893, 5.646], [8.78, 8.806, 6.228], [2.969, 9.99, 11.204], [7.026, 10.352, 9.083], [7.054, 4.526, 11.549], [2.049, 2.837, 11.772], [5.272, 6.757, 12.098], [1.104, 1.961, 10.752], [5.224, 0.85, 7.1], [3.758, 9.966, 8.786], [0.981, 3.768, 12.611], [4.843, 5.532, 9.852], [0.204, 5.249, 5.291], [0.657, 6.54, 7.529], [3.111, 9.055, 9.919], [5.748, 2.313, 6.579], [9.393, 0.486, 10.266], [5.939, 2.245, 20.994], [-0.183, 0.637, 18.991], [7.478, 2.14, 24.647], [10.166, 6.947, 11.814], [4.511, 6.644, 16.683], [9.827, 3.758, 20.486], [9.973, 7.641, 20.565], [0.886, 5.992, 14.666], [4.034, 8.65, 16.235], [2.228, 5.644, 24.641], [6.711, 5.616, 18.868], [9.919, 2.142, 24.59], [7.236, 0.354, 19.838], [7.48, 5.638, 24.642], [2.221, 9.143, 24.645], [9.873, 7.395, 22.633], [8.624, 7.392, 24.22], [0.262, 5.622, 20.883], [6.037, 9.139, 23.12], [0.518, 9.208, 20.985], [8.625, 0.389, 24.222], [5.708, 9.045, 21.103], [7.15, 3.886, 22.83], [5.714, 3.821, 18.95], [6.243, 5.596, 16.965], [3.371, 0.391, 24.22], [4.623, 0.39, 22.635], [7.153, 0.387, 22.834], [5.179, 0.326, 20.366], [4.624, 7.389, 22.633], [3.371, 7.392, 24.217], [3.374, 3.892, 24.222], [1.849, 2.154, 19.338], [2.454, 1.099, 17.771], [2.921, 3.961, 19.434], [0.788, 5.644, 23.114], [4.481, 7.602, 20.369], [0.552, 3.773, 18.869], [6.038, 5.638, 23.119], [7.152, 7.391, 22.832], [4.623, 3.89, 22.637], [9.875, 0.391, 22.634], [3.52, 1.776, 20.421], [9.92, 5.644, 24.587], [1.778, 5.552, 18.944], [10.221, 2.762, 15.62], [4.005, 9.474, 19.258], [1.901, 7.395, 22.826], [1.903, 0.394, 22.828], [9.693, 5.857, 17.033], [6.037, 2.137, 23.12], [4.527, 3.666, 20.534], [0.785, 9.144, 23.115], [8.565, 6.824, 18.755], [9.157, 0.181, 20.668], [9.916, 9.144, 24.589], [0.788, 2.143, 23.117], [2.226, 2.143, 24.646], [0.688, 2.205, 21.012], [5.37, 1.132, 18.413], [2.338, 4.196, 15.085], [5.619, 5.726, 20.795], [4.662, 9.139, 24.588], [8.625, 3.888, 24.217], [4.668, 2.139, 24.594], [4.67, 5.643, 24.593], [7.473, 9.14, 24.653], [1.902, 3.893, 22.83], [8.592, 2.168, 20.731], [7.218, 2.28, 19.144], [9.874, 3.889, 22.632], [4.029, 0.051, 17.479], [2.837, 5.929, 17.341], [8.187, 4.256, 19.381], [6.458, 3.652, 14.028], [0.428, 1.903, 15.306], [2.775, 6.676, 20.166], [6.716, 2.738, 16.628], [8.472, 8.806, 20.666], [4.8, 2.321, 13.726], [0.231, 7.086, 18.58], [9.597, 0.773, 17.825], [1.615, 5.098, 14.877], [5.287, 7.157, 18.61], [1.884, 7.356, 12.288], [5.604, 3.045, 16.473], [9.801, 0.066, 16.874], [9.627, 6.566, 18.032], [0.772, 7.154, 12.055], [8.714, 1.736, 17.885], [8.149, 4.724, 15.85], [1.162, 1.082, 14.963], [4.507, 3.324, 16.337]]}, "run_times": ["melt and quench of 2 cells with the learned potential PET-MAD, 64 runs (165 atoms): 2,186 to 5,695 s each on 4 vCPUs (AMD EPYC, Intel Xeon).", "r²SCAN relaxation, 126 runs (165 atoms): 220 to 1,682 s each on 16 vCPUs (AMD EPYC, Intel Xeon).", "HSE06 single point, 4 runs (165 atoms): 579 to 944 s each on 16 vCPUs (AMD EPYC, Intel Xeon)."]}